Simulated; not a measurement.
{"formula": "Ta3PdN", "space_group": "Cmcm", "property": "plasma frequency and Fermi velocity", "method": {"name": "r²SCAN", "program": "The DFT code and BoltzTraP2 26.3.1", "known_error": "In our tests on 28 metals, its plasma frequencies missed the measured ones by 13% in the median and were mostly too high, most of all in the magnets Fe and FeSn, at 1.7 and 2.6 times the measured."}, "notes": ["BoltzTraP2 interpolated the bands from 1712 irreducible k-points. The sums over the Fermi surface are at 300 K, without spin–orbit coupling. The plasma frequency is Drude's, unscreened. All electrons are taken to have one mean free path λ, which isn't calculated. Correlations that make electrons heavier are left out."], "values": {"plasma_frequency_eV": 3.02, "rms_fermi_velocity_1e5_m_per_s": 3.24, "resistivity_times_mean_free_path_1e-16_ohm_m2": 18.2, "lowest_plasma_frequency_eV": 2.44, "highest_plasma_frequency_eV": 3.56, "resistivity_times_mean_free_path_along_best_axis_1e-16_ohm_m2": 13.5, "resistivity_times_mean_free_path_along_worst_axis_1e-16_ohm_m2": 29.8}, "structure": {"cell": {"a": 3.095, "b": 10.898, "c": 8.675}, "sites": [["Ta", "4c", 0, 0.0335, 0.25], ["Ta", "8f", 0, 0.369, 0.0378], ["Pd", "4c", 0, 0.7495, 0.25], ["N", "4a", 0, 0, 0]], "relaxed_in": "r²SCAN", "starting_structure": "a calculated one from the Alexandria database"}, "ground_state": {"method": "r²SCAN", "program": "dft", "energy_above_hull_meV_per_atom": 103, "magnetic_order": "none"}, "notes_on_the_results": {"notes": ["The plasma frequency is 3.56 eV along a, 2.94 along c and 2.44 along b, with a root mean square of 3.02. On their own k-mesh, these sums have 0.49 states per eV and atom at the Fermi level.", "The resistivity times λ is 13.5 × 10⁻¹⁶ Ω m² along a, 17.5 along c and 29.8 along b, with a harmonic mean of 18.2."]}, "run_times": {"this_property": ["r²SCAN single point with band energies, 8 runs (10 atoms, 324 k-points): from 7 s (bands at 114 k-points) to 19 s (bands at 856 k-points) on 16 vCPUs (AMD EPYC), summing to 2.0 min.", "BoltzTraP2, band interpolation and Boltzmann transport, 4 runs (10 atoms, 8 bands): from 3 s (114 irreducible k-points) to 18 s (1,712 irreducible k-points) on 4 vCPUs (AMD EPYC), summing to 30 s.", "Together these used 34 vCPU-minutes."]}}